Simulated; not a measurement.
{"what": "the O 1s XPS line, atom by atom", "series": ["the O 1s line in this stack, by the atom's bonds and depth, with typical atoms of the commonest and the most unlike bondings"], "stack": "HfSiO₄ on Si(001)", "model": "The clean cell has 234 atoms and is 10.9 × 10.9 Å in the plane. It repeats 17 Å of Si and 16 Å of amorphous HfSiO₄, with no vacuum. The cell is a periodic stack of 17 Å of Si(001), at its own r²SCAN lattice in the plane, and 16 Å of amorphous HfSiO₄, of about 5.5 g/cm³. The channel's two faces have 24 Si–O and 4 Si–H bonds, and 2 Si–Si between their own atoms. The film has just enough oxygen to close every shell. The learned potentials NEP89 and PET-MAD melted the film and cooled it over about 160 ps, with restraints that kept the faces' chosen bonds, the layers and a small dipole, and kept it from crystallising. It was chosen from several such quenches for a clean gap and a weak field in the channel, in r²SCAN. r²SCAN made and undid 24 defects in it, to let it settle, and relaxed its atoms and its period. A real interface has many local structures, and this is only one model.", "method": "XPS binding energies by ΔSCF in VASP 6.6.1, with plane waves to 420 eV and PAW potentials, in the screened hybrid HSE06, the meta-GGA r²SCAN and the GGA PBEsol, each self-consistent. A binding energy is the total energy with one core electron taken from one atom, less the ground state's, with the atoms held. The valence electrons relax about the hole. The hole is spherical and has no spin, and the other core electrons are frozen, so there are no multiplets, spin–orbit splittings, satellites or widths. The structures were relaxed beforehand in our DFT code's HSE06. The runs have the one k-point (¼, ¼, ¼). The electron leaves the cell, and the hole's periodic images are removed by this study's own solution of Komsa and Pasquarello's model, with the layers' calculated optical permittivities. That leaves a lone hole at its nearest interface, with the thick layer on each side going on for ever, and with any layer of under 8.5 Å between them as it is. No layer has free carriers. The PAW files are H, Hf_sv_GW, O and Si_GW. VASP's warning from BRMIX comes once, as a charged cell's run starts from neutral atoms' densities, and is harmless there. Where mixing didn't settle, a run went on by direct minimisation, and any error from FEXCP is that first try's.", "known_errors": "Against measurements, this study's HSE06 values (r²SCAN's at metals) were off on average by 0.32 eV (28.4%) in 55 shifts of atoms at interfaces or defects (with the right sign in 50 of the 51 of 0.3 eV or more), 0.33 eV (12.1%) in 16 shifts between layers (with the right sign in 16 of the 16 of 0.3 eV or more) and 0.42 eV (42% of a typical shift of 1 eV) in 38 lines counted from another element's or from a metal's Fermi level. Our marks are 25% with nine right signs in ten for each of the first two groups, and 0.5 eV for the third. By those, the first misses. Without GeO₂'s values, whose miss led us to change Ge's PAW file, the first group was 0.29 eV (26.6%) off, and the first misses. 49 more measured values have no calculated one. A measured peak's assignment to a bonding is itself often inferred, and some were measured on another shell, as Ga's and Ge's 3d. Of the shifts in the first two groups, O's 12 were 0.50 eV (32.1%) off. As a test of the frozen core, HSE06's shifts between gas molecules were set against all-electron ΔSCF in PySCF: O 1s was, on average over 15 shifts, 0.02 eV (1%) off. In r²SCAN, a cell of twice the area moved six shifts in three clean stacks by up to 0.04 eV (4% of a shift of 1 eV), and a 4 × 4 mesh of k-points by up to 0.01. A shift between two layers includes this model's interface dipole. Its error can only be judged from the band offsets, which have the functional's own error too.", "conventions": "A shift is positive where the binding energy is higher, and counts from a layer's mean line in the clean stack: O 1s from that of the amorphous HfSiO₄. A mean line is that of the layer's regular inner atoms, with their mean initial state and the mean screening of up to three of them. A shift's initial-state part is that of the core's Kohn–Sham level in the ground state, and its final-state part is the rest, which comes from how the hole is screened. Each binding energy is calculated as a difference from the same line in a gas, and put on an absolute scale by the measured O 1s at 539.9 eV in H₂O (as given in Huang, J. Chem. Theory Comput., 20, 7990, 2024). A shift uses no measured value. The valence edge of Si is its bulk's, at the layer's middle in the clean stack, in each functional's own bands, and a crystal's includes spin–orbit coupling. Its distance from this cell's last filled level is our DFT code's, with r²SCAN's for PBEsol. A measurement from the Fermi level is higher by that level's height over the edge. An IAO charge is an atom's charge in our DFT code's intrinsic atomic orbitals, in HSE06, without the hole. Atoms keep their numbers in the clean stack. A depth counts from the plane that divides two layers, which an interface's own atoms can lie on either side of. Interface 1 is the upper (001) face of Si under HfSiO₄. Interface 2 is the lower (001) face of Si under HfSiO₄.", "mean_lines": [{"line": "O 1s", "layer": "amorphous HfSiO₄", "inner_atoms": 56, "of_which_a_hole_counts_in_the_mean": 3, "shift_eV": "the zero", "O 1s binding energy from the valence edge of Si, eV": {"HSE06": 531.21, "r²SCAN": 531.48, "PBEsol": 531.69}, "standard_deviation_of_their_initial_state_shifts_in_PBEsol_eV": 0.43, "slope_of_the_layer's_initial_state_shifts_along_z_in_PBEsol_eV_per_nm": 0.19, "part of the line that is screening by the other layers, in the continuum model, eV": -0.12}], "atoms_with_a_hole": [{"atom": "O106", "place": "0.1 Å into the Si from interface 1", "bonds_angstrom": {"Si99": 1.642, "Si102": 1.65}, "bond_angles_degrees": [141], "iao_charge": -0.9, "O 1s shift, eV": {"HSE06": -0.45, "r²SCAN": -0.37, "PBEsol": -0.4}, "parts_of_PBEsol's_shift_eV": {"initial_state": 0.17, "final_state": -0.57}}, {"atom": "O105", "place": "0.2 Å into the amorphous HfSiO₄ from interface 1", "bonds_angstrom": {"Si101": 1.703, "Si100": 1.719, "Hf196": 2.472}, "bond_angles_degrees": [100, 128, 132], "iao_charge": -0.87, "O 1s shift, eV": {"HSE06": 0.66, "r²SCAN": 0.68, "PBEsol": 0.6}, "parts_of_PBEsol's_shift_eV": {"initial_state": 1.3, "final_state": -0.7}}, {"atom": "O112", "place": "0.8 Å into the amorphous HfSiO₄ from interface 1", "bonds_angstrom": {"Si219": 1.612, "Si101": 1.644}, "bond_angles_degrees": [134], "iao_charge": -0.89, "O 1s shift, eV": {"HSE06": 0.53, "r²SCAN": 0.56, "PBEsol": 0.5}, "parts_of_PBEsol's_shift_eV": {"initial_state": 0.55, "final_state": -0.05}}, {"atom": "O111", "place": "1.0 Å into the amorphous HfSiO₄ from interface 1", "bonds_angstrom": {"Si100": 1.635, "Hf178": 2.088, "Hf196": 2.314}, "bond_angles_degrees": [105, 109, 146], "iao_charge": -0.84, "O 1s shift, eV": {"HSE06": -0.14, "r²SCAN": -0.14, "PBEsol": -0.14}, "parts_of_PBEsol's_shift_eV": {"initial_state": 0.46, "final_state": -0.6}}, {"atom": "O135", "place": "3.0 Å into the amorphous HfSiO₄ from interface 1", "bonds_angstrom": {"Si191": 1.617, "Si127": 1.629}, "bond_angles_degrees": [124], "iao_charge": -0.91, "O 1s shift, eV": {"HSE06": 0.55, "r²SCAN": 0.57, "PBEsol": 0.57}, "parts_of_PBEsol's_shift_eV": {"initial_state": 0.14, "final_state": 0.43}}, {"atom": "O165", "place": "5.4 Å into the amorphous HfSiO₄ from interface 1", "bonds_angstrom": {"Si201": 1.627, "Si156": 1.659}, "bond_angles_degrees": [141], "iao_charge": -0.91, "O 1s shift, eV": {"HSE06": -0.1, "r²SCAN": -0.05, "PBEsol": -0.07}, "parts_of_PBEsol's_shift_eV": {"initial_state": -0.39, "final_state": 0.32}}, {"atom": "O149", "place": "6.9 Å into the amorphous HfSiO₄ from interface 1", "bonds_angstrom": {"Si132": 1.599, "Si175": 1.605}, "bond_angles_degrees": [161], "iao_charge": -0.91, "O 1s shift, eV": {"HSE06": 0.87, "r²SCAN": 0.91, "PBEsol": 0.86}, "parts_of_PBEsol's_shift_eV": {"initial_state": 0.14, "final_state": 0.72}}, {"atom": "O189", "place": "7.6 Å into the amorphous HfSiO₄ from interface 2", "bonds_angstrom": {"Hf208": 2.051, "Hf144": 2.165, "Hf152": 2.22}, "bond_angles_degrees": [94, 118, 146], "iao_charge": -0.81, "O 1s shift, eV": {"HSE06": -0.52, "r²SCAN": -0.53, "PBEsol": -0.5}, "parts_of_PBEsol's_shift_eV": {"initial_state": 0.14, "final_state": -0.64}}, {"atom": "O164", "place": "7.4 Å into the amorphous HfSiO₄ from interface 2", "bonds_angstrom": {"Si139": 1.619, "Hf152": 1.973}, "bond_angles_degrees": [136], "iao_charge": -0.85, "O 1s shift, eV": {"HSE06": 0.1, "r²SCAN": 0.12, "PBEsol": 0.09}, "parts_of_PBEsol's_shift_eV": {"initial_state": 0.05, "final_state": 0.04}}, {"atom": "O168", "place": "5.9 Å into the amorphous HfSiO₄ from interface 2", "bonds_angstrom": {"Si146": 1.626, "Hf224": 2.052, "Hf155": 2.194}, "bond_angles_degrees": [105, 125, 131], "iao_charge": -0.84, "O 1s shift, eV": {"HSE06": 0.48, "r²SCAN": 0.47, "PBEsol": 0.46}, "parts_of_PBEsol's_shift_eV": {"initial_state": 0.42, "final_state": 0.04}}, {"atom": "O184", "place": "5.4 Å into the amorphous HfSiO₄ from interface 2", "bonds_angstrom": {"Si211": 1.606, "Hf155": 1.982}, "bond_angles_degrees": [148], "iao_charge": -0.86, "O 1s shift, eV": {"HSE06": -0.59, "r²SCAN": -0.55, "PBEsol": -0.55}, "parts_of_PBEsol's_shift_eV": {"initial_state": -0.48, "final_state": -0.07}}, {"atom": "O161", "place": "4.4 Å into the amorphous HfSiO₄ from interface 2", "bonds_angstrom": {"Si129": 1.648, "Si228": 1.697, "Hf218": 2.179}, "bond_angles_degrees": [103, 119, 130], "iao_charge": -0.86, "O 1s shift, eV": {"HSE06": 1.65, "r²SCAN": 1.63, "PBEsol": 1.57}, "parts_of_PBEsol's_shift_eV": {"initial_state": 1.29, "final_state": 0.28}}, {"atom": "O160", "place": "2.8 Å into the amorphous HfSiO₄ from interface 2", "bonds_angstrom": {"Hf145": 2.017, "Hf230": 2.101, "Hf179": 2.331}, "bond_angles_degrees": [89, 109, 159], "iao_charge": -0.82, "O 1s shift, eV": {"HSE06": -1.05, "r²SCAN": -1.06, "PBEsol": -1.0}, "parts_of_PBEsol's_shift_eV": {"initial_state": -0.19, "final_state": -0.81}}, {"atom": "O119", "place": "0.7 Å into the amorphous HfSiO₄ from interface 2", "bonds_angstrom": {"Si1": 1.608, "Hf230": 1.925}, "bond_angles_degrees": [169], "iao_charge": -0.81, "O 1s shift, eV": {"HSE06": -0.84, "r²SCAN": -0.79, "PBEsol": -0.76}, "parts_of_PBEsol's_shift_eV": {"initial_state": -0.21, "final_state": -0.55}}], "agreement_of_the_functionals_on_those_shifts": {"margin": 0.1, "all methods": {"on_each_atom's_sign": {"agree": 12, "disagree": 0, "too_close_to_tell": 2}, "on_each_pair's_order": {"agree": 83, "disagree": 0, "too_close_to_tell": 8}}, "r²SCAN against HSE06": {"on_each_atom's_sign": {"agree": 12, "disagree": 0, "too_close_to_tell": 2}, "on_each_pair's_order": {"agree": 85, "disagree": 0, "too_close_to_tell": 6}, "mean_difference": 0.0214, "mean_absolute_difference_as_percent_of_the_mean_size": 4.7, "mean_absolute_difference_in_changes_between_atoms_as_percent_of_their_mean_size": 3.9}, "PBEsol against HSE06": {"on_each_atom's_sign": {"agree": 12, "disagree": 0, "too_close_to_tell": 2}, "on_each_pair's_order": {"agree": 83, "disagree": 0, "too_close_to_tell": 8}, "mean_difference": 0.00571, "mean_absolute_difference_as_percent_of_the_mean_size": 5.9, "mean_absolute_difference_in_changes_between_atoms_as_percent_of_their_mean_size": 6.0}}, "PBEsol's initial-state shifts of all the O atoms, with no hole": [{"layer": "amorphous HfSiO₄", "bonded_to": "two Hf", "atoms": 1, "mean_eV": -0.6}, {"layer": "amorphous HfSiO₄", "bonded_to": "three Hf", "atoms": 6, "mean_eV": -0.04, "range_eV": [-0.34, 0.55]}, {"layer": "amorphous HfSiO₄", "bonded_to": "two Hf and one Si", "atoms": 32, "mean_eV": 0.28, "range_eV": [-0.51, 0.98]}, {"layer": "amorphous HfSiO₄", "bonded_to": "one Hf and one Si", "atoms": 29, "mean_eV": -0.26, "range_eV": [-0.83, 0.35]}, {"layer": "amorphous HfSiO₄", "bonded_to": "two Si and one Hf", "atoms": 3, "mean_eV": 1.14, "range_eV": [0.83, 1.3]}, {"layer": "amorphous HfSiO₄", "bonded_to": "two Si", "atoms": 17, "mean_eV": 0.22, "range_eV": [-0.39, 0.71]}], "median minutes for one hole on 32 CPUs, with each functional starting from the last one's orbitals": {"PBEsol": 4.2, "r²SCAN": 5.6, "HSE06": 25.7}, "run_times": ["single points of the ground state in VASP, in PBEsol, then r²SCAN, then HSE06 (234 atoms): 3,234 s on 32 vCPUs (Intel Xeon).", "single points with a core hole in VASP, in PBEsol, then r²SCAN, then HSE06, 14 runs (234 atoms): 1,517 to 3,653 s each on 32 vCPUs (AMD EPYC, Intel Xeon)."]}